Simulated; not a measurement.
{"formula": "Mg2Pt2Al3", "space_group": "C2/m", "property": "orbital make-up of the electronic states", "method": {"name": "r²SCAN, with Löwdin's projections of the states", "program": "our DFT code", "known_error": "In our tests on 61 crystals, our DFT code and VASP agreed within 0.05 eV on a centre and 1 point on a share nine times in ten, but another choice of orbitals often changes a share by 10 to 60% of itself, and typically moves a centre by 0.1 eV, or by 0.3 for an early metal's d and 0.7 for a metal's p."}, "notes": ["Our DFT code projects the states on free atoms' orbitals, made orthogonal by Löwdin's method, and our own script averages over energy, so counts and shares are approximate.", "A shell's centre is the mean energy of the middle 80% of its filled states, over all its element's atoms, and its marks are the means around their 10% and 90% points. Its count includes its share of the bonds, so a formally empty shell has one too.", "Energies are from the Fermi level, and states are counted down to −12 eV, or −17 for Al 3p. A shell may have gaps between its marks, so its centre is a mean and needn't be a level. Weight in a distant band can pull a mark far out, and the centre too.", "Densities of states are of both spins, and are converged to about 5%, except beside narrow peaks and in dips. Those at the Fermi level are averaged over about 0.1 eV, so beside a steep edge they take in its tail.", "The rest of the states lies in shells that aren't named, such as most elements' outer s, or in no orbital, as between the atoms. Most metals' empty p shells aren't projected on, so their neighbours' counts and shares take in part of that weight.", "These states are calculated without spin–orbit coupling, which would split Pt 5d."], "values": {"filled_shells": {"Pt 5d": {"electrons_per_atom": 9.2, "centre_eV": -4.27, "lower_mark_eV": -5.8, "upper_mark_eV": -2.7}, "Al 3p": {"electrons_per_atom": 2.5, "centre_eV": -3.76, "lower_mark_eV": -7.5, "upper_mark_eV": -0.7}}, "states_at_the_fermi_level_per_eV_per_atom": 0.24, "mean_states_per_eV_per_atom_in_ranges_from_the_fermi_level": {"−1.5 to 0 eV": 0.33, "−0.3 to 0 eV": 0.21, "0 to 0.3 eV": 0.26, "0 to 1.5 eV": 0.24}, "shares_at_the_fermi_level_percent": {"Al 3p": 49, "Pt 5d": 14, "the rest": 38}, "states_at_the_fermi_level_per_eV_per_atom_of_its_element": {"Pt 5d": 0.11, "Al 3p": 0.27}}, "structure": {"cell": {"a": 9.42, "b": 4.07, "c": 6.76, "beta": 112.18}, "sites": [["Mg", "4i", 0.3437, 0, 0.2002], ["Pt", "4i", 0.3669, 0, 0.7908], ["Al", "2a", 0, 0, 0], ["Al", "4i", 0.136, 0, 0.4491]], "relaxed_in": "r²SCAN", "starting_structure": "a calculated one from the Alexandria database"}, "ground_state": {"method": "r²SCAN", "program": "our DFT code", "energy_above_hull_meV_per_atom": 17, "magnetic_order": "none"}, "notes_on_the_results": {"notes": ["Within 1.5 eV of the Fermi level the density of states, per eV and atom and averaged over about 0.1 eV, is highest (0.41) at the lower end of that range. Within 1.5 eV of the Fermi level it is lowest (0.19) at +1.20 eV."]}, "run_times": {"this_property": ["Our DFT code, r²SCAN single point with density of states (7 atoms, 600 k-points, 3,564-point k-mesh for the density of states): 22 s on 16 vCPUs (AMD EPYC)."]}}